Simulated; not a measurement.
{"material": "β-Al₁.₅Ga₀.₅O₃/β-Al₀.₅In₀.₂₅Ga₁.₂₅O₃ on β-Al₁.₂₅In₀.₂₅Ga₀.₅O₃(001)", "family": "junctions of β-Ga₂O₃'s alloys", "design": {"substrate": "beta-Al1.25In0.25Ga0.5O3", "face": "001", "first": "beta-Al1.5Ga0.5O3", "second": "beta-Al0.5In0.25Ga1.25O3"}, "junction": "β-Al₁.₅Ga₀.₅O₃/β-Al₀.₅In₀.₂₅Ga₁.₂₅O₃ on β-Al₁.₂₅In₀.₂₅Ga₀.₅O₃(001)", "structure": "β-gallia", "substrate": "β-Al₁.₂₅In₀.₂₅Ga₀.₅O₃", "face": "(001)", "method": {"program": "dft", "version": "0.2.0 for most permittivities and relaxations of superlattices", "settings": "PAW at 520 eV. Each layer is relaxed in r²SCAN as a strained bulk crystal. Its band edges are those of a dielectric-dependent hybrid, which is PBE0 with its share of exact exchange set once to the inverse of the layer's electronic permittivity in r²SCAN. r²SCAN adds the shifts from a finer k-mesh and from spin–orbit coupling. The potentials at the atoms of an r²SCAN superlattice line up the two layers, whose middles are held while the interfaces relax, and the barriers are the mean of its two interfaces'."}, "check_against_measurements": {"summary": "The barrier for electrons was compared with 10 measured junctions of β-(Al,Ga)₂O₃ on β-Ga₂O₃ (Bhuiyan et al., 2020, 2021 and 2023; Wakabayashi et al., 2018), each a valence offset from photoemission plus measured gaps, with up to 52% Al, which was rounded to eighths. Its mean error was 0.07 eV in a value and 0.12 eV in a change between two junctions, but nine of the ten come from one laboratory and are uncertain by 0.15 to 0.2 eV, and four are on (100), which isn't offered here since its calculated value depends by up to 0.2 eV on where the alloy's cell is cut. The barrier for holes, on which the type of alignment rests, failed its check, and the face's effect, alloys with In or more Al, other substrates and the gaps are unchecked.", "properties": {"barrier for electrons": {"bar": "met", "least_change_taken_as_resolved": "0.2 eV"}}, "failed": {"barrier for holes": "an error in a change of 0.133 eV, against a bar of 0.06 and 0.125 for predicting no change"}}, "warnings": "An alloy is one small ordered cell, the interfaces are undoped, and the atoms don't vibrate. Whether a layer could be grown, or would relax its strain, separate or take another structure, is untested.", "definitions": "The barrier for electrons is the second layer's conduction edge less the first's, and that for holes is the first's valence edge less the second's. Of the four methods, the last is the result, and the only one that the check against measurements speaks of. The substrate only sets the lattice in the plane. Strain is positive under tension, against a lattice that in an alloy is interpolated linearly between calculated ones.", "barriers_from_the_first_layer_into_the_second_eV": {"r²SCAN": {"electrons": -1.024, "holes": -0.049}, "HSE06": {"electrons": -0.992, "holes": -0.103}, "dielectric-dependent hybrid": {"electrons": -1.139, "holes": -0.37}, "that hybrid with spin–orbit coupling": {"electrons": -1.139, "holes": -0.37}}, "calculated_alignment": "straddling (type I)", "layers": [{"material": "β-Al₁.₅Ga₀.₅O₃", "is_an_ordered_model_of_an_alloy": true, "strains_along_the_cell_vectors_in_the_plane_percent": [2.0, 2.14], "principal_strains_in_the_plane_percent": [2.0, 2.14], "strain_along_the_growth_percent": -1.12, "mean_bonds_A": {"Al–O": 1.95, "Al–O in tetrahedra": 1.783, "Ga–O in tetrahedra": 1.85}, "electronic_permittivity_r2scan": 3.18, "share_of_exact_exchange": 0.315, "orbitals_of_the_edges_r2scan": {"valence": {"O 2p": 0.979, "Al 3p": 0.01}, "conduction": {"O 2s": 0.298, "O 2p": 0.083, "Al 3s": 0.268, "Al 3p": 0.015, "Ga 4s": 0.334}}, "gap_eV": {"r²SCAN": 4.203, "HSE06": 5.328, "dielectric-dependent hybrid": 6.751, "that hybrid with spin–orbit coupling": 6.751}, "structure_before_relaxing_A": {"symbols": ["O", "O", "O", "O", "O", "O", "O", "O", "O", "O", "O", "O", "Al", "Al", "Al", "Al", "Al", "Ga", "Al", "Ga"], "cell": [[12.157, 0.0, 0.0], [0.0, 3.005, 0.0], [-1.353185, 0.0, 5.431773]], "positions": [[1.857055, 0.0, 0.597495], [7.935555, 1.5025, 0.597495], [5.682103, 0.0, 1.395966], [11.760603, 1.5025, 1.395966], [9.462497, 0.0, 2.373685], [3.383997, 1.5025, 2.373685], [1.341318, 0.0, 3.058088], [7.419818, 1.5025, 3.058088], [5.121711, 0.0, 4.035807], [-0.956789, 1.5025, 4.035807], [8.94676, 0.0, 4.834278], [2.86826, 1.5025, 4.834278], [7.59872, 0.0, 1.705577], [1.52022, 1.5025, 1.705577], [3.205095, 0.0, 3.726196], [9.283595, 1.5025, 3.726196], [10.785467, 0.0, 1.113513], [4.706967, 1.5025, 1.113513], [0.018348, 0.0, 4.318259], [6.096848, 1.5025, 4.318259]]}, "structure_after_relaxing_A": {"symbols": ["O", "O", "O", "O", "O", "O", "O", "O", "O", "O", "O", "O", "Al", "Al", "Al", "Al", "Al", "Ga", "Al", "Ga"], "cell": [[12.157, 0.0, 0.0], [0.0, 3.005, 0.0], [-1.406805, 0.0, 5.437576]], "positions": [[1.718758, -0.0, 0.591988], [7.901673, 1.5025, 0.622342], [5.753979, 0.0, 1.434113], [11.726575, 1.5025, 1.406656], [9.467774, 0.0, 2.342471], [3.280219, 1.5025, 2.354144], [1.282421, -0.0, 3.095105], [7.469976, 1.5025, 3.083432], [4.996216, -0.0, 4.003463], [-0.97638, 1.5025, 4.03092], [9.031437, 0.0, 4.845588], [2.848522, 1.5025, 4.815234], [7.619957, -0.0, 1.729196], [1.438269, 1.5025, 1.705593], [3.130238, 0.0, 3.70838], [9.311925, 1.5025, 3.731983], [10.812736, 0.0, 1.128491], [4.720371, 1.5025, 1.144098], [-0.062541, -0.0, 4.309085], [6.029824, 1.5025, 4.293478]]}}, {"material": "β-Al₀.₅In₀.₂₅Ga₁.₂₅O₃", "is_an_ordered_model_of_an_alloy": true, "strains_along_the_cell_vectors_in_the_plane_percent": [-1.36, -1.6], "principal_strains_in_the_plane_percent": [-1.6, -1.36], "strain_along_the_growth_percent": 1.15, "mean_bonds_A": {"In–O": 2.126, "Al–O": 1.944, "Ga–O": 1.985, "Ga–O in tetrahedra": 1.84}, "electronic_permittivity_r2scan": 3.59, "share_of_exact_exchange": 0.278, "orbitals_of_the_edges_r2scan": {"valence": {"O 2p": 0.976, "Ga 4p": 0.007}, "conduction": {"O 2s": 0.295, "O 2p": 0.067, "In 5s": 0.139, "Al 3s": 0.073, "Ga 4s": 0.407, "Ga 4p": 0.011}}, "gap_eV": {"r²SCAN": 3.13, "HSE06": 4.233, "dielectric-dependent hybrid": 5.241, "that hybrid with spin–orbit coupling": 5.242}, "structure_before_relaxing_A": {"symbols": ["O", "O", "O", "O", "O", "O", "O", "O", "O", "O", "O", "O", "In", "Al", "Ga", "Al", "Ga", "Ga", "Ga", "Ga"], "cell": [[12.157, 0.0, 0.0], [0.0, 3.005, 0.0], [-1.357896, 0.0, 5.706918]], "positions": [[1.856536, 0.0, 0.627761], [7.935036, 1.5025, 0.627761], [5.680893, 0.0, 1.466678], [11.759393, 1.5025, 1.466678], [9.460439, 0.0, 2.493923], [3.381939, 1.5025, 2.493923], [1.338666, 0.0, 3.212995], [7.417166, 1.5025, 3.212995], [5.118212, 0.0, 4.24024], [-0.960288, 1.5025, 4.24024], [8.942568, 0.0, 5.079157], [2.864068, 1.5025, 5.079157], [7.597241, 0.0, 1.791972], [1.518741, 1.5025, 1.791972], [3.201864, 0.0, 3.914946], [9.280364, 1.5025, 3.914946], [10.784501, 0.0, 1.169918], [4.706001, 1.5025, 1.169918], [0.014603, 0.0, 4.537], [6.093103, 1.5025, 4.537]]}, "structure_after_relaxing_A": {"symbols": ["O", "O", "O", "O", "O", "O", "O", "O", "O", "O", "O", "O", "In", "Al", "Ga", "Al", "Ga", "Ga", "Ga", "Ga"], "cell": [[12.157, 0.0, 0.0], [0.0, 3.005, 0.0], [-1.353578, 0.0, 5.721027]], "positions": [[1.845582, 0.0, 0.685508], [8.052878, 1.5025, 0.498286], [5.516002, -0.0, 1.365759], [11.831275, 1.5025, 1.482697], [9.610197, 0.0, 2.635414], [3.27678, 1.5025, 2.454594], [1.288934, -0.0, 3.162912], [7.524375, 1.5025, 3.39154], [5.073236, -0.0, 4.182739], [-0.92969, 1.5025, 4.311052], [9.09759, 0.0, 5.114479], [2.769111, 1.5025, 5.007364], [7.576274, 0.0, 1.84501], [1.46631, 1.5025, 1.816306], [3.157277, -0.0, 3.842007], [9.40519, 1.5025, 4.009804], [10.823268, 0.0, 1.199804], [4.511158, 1.5025, 1.071113], [0.06924, 0.0, 4.602491], [6.069229, 1.5025, 4.531389]]}}], "superlattice": {"thicknesses_A": {"β-Al₀.₅In₀.₂₅Ga₁.₂₅O₃": 14.3, "β-Al₁.₅Ga₀.₅O₃": 13.6}, "atoms_held": [1, 4, 7, 10, 13, 16, 19, 21, 23, 25, 26, 28, 31, 34, 37, 39, 41, 44, 46, 48, 51, 53, 54, 56, 58, 60, 63, 66, 69, 72, 75, 78, 80, 82, 85, 88, 91, 93, 95, 98], "structure_before_relaxing_A": {"symbols": ["O", "O", "O", "O", "O", "O", "O", "O", "O", "O", "O", "O", "O", "O", "O", "O", "O", "O", "O", "O", "O", "O", "O", "O", "O", "O", "O", "O", "O", "O", "In", "In", "In", "Al", "Al", "Al", "Ga", "Ga", "Al", "Al", "Ga", "Ga", "Ga", "Ga", "Ga", "Ga", "Ga", "Ga", "Ga", "Ga", "O", "O", "O", "O", "O", "O", "O", "O", "O", "O", "O", "O", "O", "O", "O", "O", "O", "O", "O", "O", "O", "O", "O", "O", "O", "O", "O", "O", "O", "O", "Al", "Al", "Al", "Al", "Al", "Al", "Al", "Al", "Al", "Al", "Al", "Al", "Ga", "Ga", "Al", "Al", "Al", "Ga", "Ga", "Ga"], "cell": [[12.157, 0.0, 0.0], [0.0, 3.005, 0.0], [5.256042, 0.0, 27.896508]], "positions": [[1.845582, 0.0, 0.685508], [12.649004, 0.0, 6.406535], [11.295426, 0.0, 12.127562], [8.052878, 1.5025, 0.498286], [6.6993, 1.5025, 6.219313], [5.345722, 1.5025, 11.94034], [5.516002, 0.0, 1.365759], [4.162424, 0.0, 7.086786], [2.808846, 0.0, 12.807813], [11.831275, 1.5025, 1.482697], [10.477697, 1.5025, 7.203724], [9.124119, 1.5025, 12.924751], [9.610197, 0.0, 2.635414], [8.256619, 0.0, 8.356441], [6.903041, 0.0, 14.077468], [3.27678, 1.5025, 2.454594], [1.923202, 1.5025, 8.175621], [12.726624, 1.5025, 13.896648], [1.288934, 0.0, 3.162912], [12.092356, 0.0, 8.883939], [7.524375, 1.5025, 3.39154], [6.170797, 1.5025, 9.112567], [5.073236, 0.0, 4.182739], [3.719658, 0.0, 9.903766], [11.22731, 1.5025, 4.311052], [9.873732, 1.5025, 10.032079], [9.09759, 0.0, 5.114479], [7.744012, 0.0, 10.835506], [2.769111, 1.5025, 5.007364], [13.572533, 1.5025, 10.728391], [7.576274, 0.0, 1.84501], [6.222696, 0.0, 7.566037], [4.869118, 0.0, 13.287064], [1.46631, 1.5025, 1.816306], [12.269732, 1.5025, 7.537333], [10.916154, 1.5025, 13.25836], [3.157277, 0.0, 3.842007], [1.803699, 0.0, 9.563034], [9.40519, 1.5025, 4.009804], [8.051612, 1.5025, 9.730831], [10.823268, 0.0, 1.199804], [9.46969, 0.0, 6.920831], [8.116112, 0.0, 12.641858], [4.511158, 1.5025, 1.071113], [3.15758, 1.5025, 6.79214], [13.961002, 1.5025, 12.513167], [12.22624, 0.0, 4.602491], [10.872662, 0.0, 10.323518], [6.069229, 1.5025, 4.531389], [4.715651, 1.5025, 10.252416], [9.788411, 0.0, 17.613344], [8.381606, 0.0, 23.05092], [3.814326, 1.5025, 17.643698], [14.564521, 1.5025, 23.081274], [13.823632, 0.0, 18.455469], [12.416827, 0.0, 23.893044], [7.639228, 1.5025, 18.428011], [6.232423, 1.5025, 23.865587], [5.380427, 0.0, 19.363826], [16.130622, 0.0, 24.801402], [11.349872, 1.5025, 19.3755], [9.943067, 1.5025, 24.813076], [10.758879, 0.0, 14.678884], [9.352074, 0.0, 20.11646], [7.945269, 0.0, 25.554036], [4.789434, 1.5025, 14.667211], [15.539629, 1.5025, 20.104788], [14.132824, 1.5025, 25.542364], [14.472674, 0.0, 15.587242], [13.065869, 0.0, 21.024818], [11.659064, 0.0, 26.462395], [8.500078, 1.5025, 15.6147], [7.093273, 1.5025, 21.052275], [5.686468, 1.5025, 26.489851], [6.350895, 0.0, 16.429368], [4.94409, 0.0, 21.866943], [15.694285, 0.0, 27.304519], [12.32498, 1.5025, 16.399013], [10.918175, 1.5025, 21.83659], [9.51137, 1.5025, 27.274166], [15.68961, 0.0, 18.750552], [14.282805, 0.0, 24.188128], [9.507922, 1.5025, 18.726948], [8.101117, 1.5025, 24.164524], [12.606696, 0.0, 15.292159], [11.199891, 0.0, 20.729736], [9.793086, 0.0, 26.167312], [6.631383, 1.5025, 15.315762], [5.224578, 1.5025, 20.753338], [15.974773, 1.5025, 26.190914], [6.725389, 0.0, 18.149847], [5.318584, 0.0, 23.587423], [12.790024, 1.5025, 18.165454], [11.383219, 1.5025, 23.603029], [9.413917, 0.0, 15.892864], [8.007112, 0.0, 21.33044], [6.600307, 0.0, 26.768016], [3.349282, 1.5025, 15.877258], [14.099477, 1.5025, 21.314834], [12.692672, 1.5025, 26.75241]]}, "structure_after_relaxing_A": {"symbols": ["O", "O", "O", "O", "O", "O", "O", "O", "O", "O", "O", "O", "O", "O", "O", "O", "O", "O", "O", "O", "O", "O", "O", "O", "O", "O", "O", "O", "O", "O", "In", "In", "In", "Al", "Al", "Al", "Ga", "Ga", "Al", "Al", "Ga", "Ga", "Ga", "Ga", "Ga", "Ga", "Ga", "Ga", "Ga", "Ga", "O", "O", "O", "O", "O", "O", "O", "O", "O", "O", "O", "O", "O", "O", "O", "O", "O", "O", "O", "O", "O", "O", "O", "O", "O", "O", "O", "O", "O", "O", "Al", "Al", "Al", "Al", "Al", "Al", "Al", "Al", "Al", "Al", "Al", "Al", "Ga", "Ga", "Al", "Al", "Al", "Ga", "Ga", "Ga"], "cell": [[12.157, 0.0, 0.0], [0.0, 3.005, 0.0], [5.256042, 0.0, 27.896508]], "positions": [[1.791217, 0.0, 0.655348], [12.649004, 0.0, 6.406535], [11.305201, 0.0, 12.134419], [8.087519, 1.5025, 0.486166], [6.6993, 1.5025, 6.219313], [5.336617, 1.5025, 11.925812], [5.531961, 0.0, 1.447386], [4.162424, 0.0, 7.086786], [2.772833, 0.0, 12.774992], [11.820528, 1.5025, 1.503324], [10.477697, 1.5025, 7.203724], [9.141164, 1.5025, 12.908121], [9.610383, 0.0, 2.648279], [8.256619, 0.0, 8.356441], [6.883595, 0.0, 14.007236], [3.264156, 1.5025, 2.448602], [1.923202, 1.5025, 8.175621], [12.709849, 1.5025, 13.92961], [1.286243, 0.0, 3.16195], [12.092356, 0.0, 8.883939], [7.526645, 1.5025, 3.392029], [6.170797, 1.5025, 9.112567], [5.063259, 0.0, 4.205148], [3.719658, 0.0, 9.903766], [11.224775, 1.5025, 4.318913], [9.873732, 1.5025, 10.032079], [9.09759, 0.0, 5.114479], [7.742283, 0.0, 10.823467], [2.769111, 1.5025, 5.007364], [13.551196, 1.5025, 10.722807], [7.596141, 0.0, 1.834005], [6.222696, 0.0, 7.566037], [4.826433, 0.0, 13.252918], [1.460793, 1.5025, 1.80728], [12.269732, 1.5025, 7.537333], [10.930152, 1.5025, 13.262984], [3.151333, 0.0, 3.844159], [1.803699, 0.0, 9.563034], [9.400379, 1.5025, 4.01568], [8.051612, 1.5025, 9.730831], [10.82035, 0.0, 1.22321], [9.46969, 0.0, 6.920831], [8.126023, 0.0, 12.611594], [4.547227, 1.5025, 1.11548], [3.15758, 1.5025, 6.79214], [13.917551, 1.5025, 12.512795], [12.22624, 0.0, 4.602491], [10.877626, 0.0, 10.321281], [6.069229, 1.5025, 4.531389], [4.711914, 1.5025, 10.238706], [9.801746, 0.0, 17.615622], [8.381606, 0.0, 23.05092], [3.796203, 1.5025, 17.655326], [14.564521, 1.5025, 23.081274], [13.823632, 0.0, 18.455469], [12.417216, 0.0, 23.904251], [7.639228, 1.5025, 18.428011], [6.226821, 1.5025, 23.863558], [5.380427, 0.0, 19.363826], [16.144906, 0.0, 24.813026], [11.349872, 1.5025, 19.3755], [9.939722, 1.5025, 24.80333], [10.758037, 0.0, 14.651879], [9.352074, 0.0, 20.11646], [7.931215, 0.0, 25.545395], [4.779094, 1.5025, 14.80121], [15.539629, 1.5025, 20.104788], [14.146265, 1.5025, 25.520205], [14.459139, 0.0, 15.529741], [13.065869, 0.0, 21.024818], [11.633525, 0.0, 26.475803], [8.543959, 1.5025, 15.621403], [7.093273, 1.5025, 21.052275], [5.716765, 1.5025, 26.537217], [6.387528, 0.0, 16.45279], [4.94409, 0.0, 21.866943], [15.718878, 0.0, 27.307165], [12.333667, 1.5025, 16.388757], [10.918175, 1.5025, 21.83659], [9.450587, 1.5025, 27.232887], [15.68961, 0.0, 18.750552], [14.298598, 0.0, 24.192021], [9.507922, 1.5025, 18.726948], [8.086142, 1.5025, 24.16761], [12.590063, 0.0, 15.267201], [11.199891, 0.0, 20.729736], [9.770769, 0.0, 26.144616], [6.68925, 1.5025, 15.354632], [5.224578, 1.5025, 20.753338], [16.001688, 1.5025, 26.215666], [6.733872, 0.0, 18.165852], [5.318584, 0.0, 23.587423], [12.783248, 1.5025, 18.164208], [11.383219, 1.5025, 23.603029], [9.438757, 0.0, 15.887431], [8.007112, 0.0, 21.33044], [6.630639, 0.0, 26.828333], [3.289473, 1.5025, 15.914415], [14.099477, 1.5025, 21.314834], [12.689605, 1.5025, 26.691724]]}}, "run_times": ["r²SCAN relaxation of a strained layer in the DFT code, 2 runs (20 atoms): 27 to 68 s each on 16 vCPUs (AMD EPYC, Intel Xeon).", "r²SCAN bands and permittivity of a strained layer in the DFT code, 2 runs (20 atoms): 45 to 99 s each on 16 vCPUs (AMD EPYC).", "r²SCAN, HSE06, dielectric-dependent hybrid and spin–orbit levels of a strained layer in the DFT code, 2 runs (20 atoms): 86 to 103 s each on 16 vCPUs (AMD EPYC, Intel Xeon).", "r²SCAN relaxation of the superlattice (100 atoms): 71 s on 16 vCPUs (AMD EPYC)."]}